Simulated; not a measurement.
{"formula": "ZnFeRhO4", "space_group": "Imma", "property": "altermagnetism and spin splitting", "method": {"name": "r²SCAN+U (U = 2.5 eV on Fe)", "program": "dft", "known_error": "Its classing of a given order agreed with a second analysis for all 137 antiferromagnets in our tests, so it is as sure as the calculated order and structure."}, "notes": ["These values belong to the calculated collinear order, which may well not be the real one, and another order would have others.", "The remaining notes are on the crystal's structure and ground state.", "In our tests on oxides, the gap in r²SCAN with a U missed measured ones by 0.5 eV on average, and was about as often too wide as too narrow.", "r²SCAN+U can choose the wrong magnetic order, or give one to a crystal that really has none."], "structure": {"cell": {"a": 5.958, "b": 6.068, "c": 8.411}, "sites": [["Zn", "4e", 0, 0.25, 0.6312], ["Fe", "4c", 0.25, 0.25, 0.25], ["Rh", "4a", 0, 0, 0], ["O", "8h", 0, 0.0227, 0.2439], ["O", "8i", 0.2309, 0.25, 0.0084]], "relaxed_in": "r²SCAN+U (U = 2.5 eV on Fe)", "starting_structure": "a calculated one, made by putting other elements into a structure from the Materials Project or the Crystallography Open Database and relaxing it with the learned potential PET-OMat"}, "values": {"is_altermagnet": false, "largest_spin_moment_within_a_sphere_μB": 4.0, "best_other_order_less_best_altermagnet_meV_per_magnetic_atom": -22}, "ground_state": {"method": "r²SCAN+U", "program": "dft", "energy_above_hull_meV_per_atom": 0, "magnetic_order": "antiferromagnetic"}, "notes_on_the_results": {"notes": ["In the calculated order, spins are parallel out to 2.98 Å, and opposed in half of the Fe–Fe pairs at 5.19 Å and in none at 5.96 Å. The real crystal's pattern can be another.", "It isn't an altermagnet, since a translation takes one spin's atoms to the other's, which makes the two spins' bands the same at every k-point. Of the orders that were searched, the best altermagnet lies 22 meV per Fe higher. That compares the best order of each sort on the structure and k-points of the search's rougher runs, and so leaves out what each gains by relaxing."]}}